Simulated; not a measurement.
{"formula": "YAu4Sn", "space_group": "P6/mmm", "property": "orbital make-up of the electronic states", "method": {"name": "r²SCAN, with Löwdin's projections of the states", "program": "our DFT code", "known_error": "In our tests on 61 crystals, our DFT code and VASP agreed within 0.05 eV on a centre and 1 point on a share nine times in ten, but another choice of orbitals often changes a share by 10 to 60% of itself, and typically moves a centre by 0.1 eV, or by 0.3 for an early metal's d and 0.7 for a metal's p."}, "notes": ["Our DFT code projects the states on free atoms' orbitals, made orthogonal by Löwdin's method, and our own script averages over energy, so counts and shares are approximate.", "A shell's centre is the mean energy of the middle 80% of its filled states, over all its element's atoms, and its marks are the means around their 10% and 90% points. Its count includes its share of the bonds, so a formally empty shell has one too.", "Energies are from the Fermi level, and states are counted down to −12 eV, or −17 for Y 4d, Sn 5s and Sn 5p. A shell may have gaps between its marks, so its centre is a mean and needn't be a level. Weight in a distant band can pull a mark far out, and the centre too.", "Densities of states are of both spins, and are converged to about 5%, except beside narrow peaks and in dips. Those at the Fermi level are averaged over about 0.1 eV, so beside a steep edge they take in its tail.", "The rest of the states lies in shells that aren't named, such as most elements' outer s, or in no orbital, as between the atoms. Most metals' empty p shells aren't projected on, so their neighbours' counts and shares take in part of that weight.", "The d shell of Y is wide enough to take in part of the neighbours' states, so its weight in the filled states and at the Fermi level can be too high.", "These states are calculated without spin–orbit coupling, which would split Au 5d and Sn 5p."], "values": {"filled_shells": {"Y 4d": {"electrons_per_atom": 2.2, "centre_eV": -3.01, "lower_mark_eV": -6.4, "upper_mark_eV": -0.3}, "Au 5d": {"electrons_per_atom": 9.7, "centre_eV": -4.48, "lower_mark_eV": -5.9, "upper_mark_eV": -2.7}, "Sn 5s": {"electrons_per_atom": 1.7, "centre_eV": -7.08, "lower_mark_eV": -9.3, "upper_mark_eV": -1.9}, "Sn 5p": {"electrons_per_atom": 2.8, "centre_eV": -3.37, "lower_mark_eV": -6.7, "upper_mark_eV": -0.4}}, "states_at_the_fermi_level_per_eV_per_atom": 0.4, "mean_states_per_eV_per_atom_in_ranges_from_the_fermi_level": {"−1.5 to 0 eV": 0.38, "−0.3 to 0 eV": 0.43, "0 to 0.3 eV": 0.33, "0 to 1.5 eV": 0.36}, "shares_at_the_fermi_level_percent": {"Y 4d": 31, "Sn 5p": 22, "Au 5d": 17, "Sn 5s": 3, "the rest": 27}, "states_at_the_fermi_level_per_eV_per_atom_of_its_element": {"Y 4d": 0.75, "Au 5d": 0.099, "Sn 5s": 0.067, "Sn 5p": 0.54}}, "structure": {"cell": {"a": 4.763, "c": 6.334}, "sites": [["Y", "1a", 0, 0, 0], ["Au", "4h", "1/3", "2/3", 0.2471], ["Sn", "1b", 0, 0, 0.5]], "relaxed_in": "r²SCAN", "starting_structure": "a calculated one from the Alexandria database"}, "ground_state": {"method": "r²SCAN", "program": "our DFT code", "energy_above_hull_meV_per_atom": 81, "magnetic_order": "none"}, "repeats": [{"of": "the analysis of the shells", "report": ["Our own script projected VASP's r²SCAN states of our DFT code's structure on free atoms' orbitals, made orthogonal by Löwdin's method, so counts and shares are approximate.", "Filled states per atom, of the shells that this analysis covers, with their centre, and in brackets their mean energies around the 10% and the 90% mark: Y 4d, 2.2 electrons at −3.01 eV (−6.39 to −0.28); Au 5d, 9.7 electrons at −4.50 eV (−5.93 to −2.77); Sn 5s, 1.6 electrons at −7.04 eV (−9.30 to −1.89); Sn 5p, 2.8 electrons at −3.35 eV (−6.65 to −0.44).", "Energies are from the Fermi level, and states are counted down to −12 eV, or −17 for Y 4d, Sn 5s and Sn 5p. A shell may have gaps between its marks, and a little weight in a distant band can pull either one far out. The d shell of Y is wide enough to take in part of its neighbours' states, so its count can be too high."]}, {"of": "the analysis of the Fermi level", "report": ["Our own script projected VASP's r²SCAN states of our DFT code's structure on free atoms' orbitals, made orthogonal by Löwdin's method, so counts and shares are approximate.", "States at the Fermi level, per eV and per atom of each element: Y 4d 0.878, Au 5d 0.113, Sn 5s 0.079 and Sn 5p 0.624. So the states there are 31% Y 4d, 16% Au 5d, 3% Sn 5s, 22% Sn 5p and 27% in other orbitals. The d shell of Y is wide enough to take in part of its neighbours' states, so its share can be too high.", "All the states, of both spins, per eV and atom: 0.464 at the Fermi level. Below it they average 0.433 over 0.3 eV and 0.373 over 1.5 eV, and above it 0.329 and 0.363.", "Within 1.5 eV of the Fermi level, and averaged over about 0.1 eV, that density is highest (0.49) at +0.90 eV. It is lowest (0.26) at +0.35 eV."]}], "notes_on_the_results": {"notes": ["Within 1.5 eV of the Fermi level the density of states, per eV and atom and averaged over about 0.1 eV, is highest (0.49) at +0.90 eV. Within 1.5 eV of the Fermi level it is lowest (0.26) at +0.35 eV."]}, "run_times": {"this_property": ["Our DFT code, r²SCAN single point with density of states (6 atoms, 486 k-points, 2,816-point k-mesh for the density of states): 26 s on 4 vCPUs (AMD EPYC)."]}}